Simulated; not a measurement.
{"fragment": "AlF", "formula": "AlF", "face": "RhAl(110)", "about": "Part of a network of reactions for the thermal atomic layer deposition of RhAl on itself. The slab was cut from the crystal at rev-vdW-DF2's lattice (a = 2.990 Å), and is 6.4 Å thick, with its lowest 50% of atoms held and Al and Rh outermost. In rev-vdW-DF2 it had the lowest surface energy of 8 endings of 5 low-index faces that aren't polar, each in its smallest cell, at chemical potentials midway between those of the film's equilibria with its two neighbouring solids. In rev-vdW-DF2's tests of this slab with Cl, CO and an adatom, a finer k-mesh than the energies' moved an energy of adsorption by up to 0.04 eV (2.3%), a wider cell (where the site was the same) by 0.009 eV (0.5%), and more held layers by 0.06 eV (3.7%), where the percentages are of those energies' mean size.", "method": "Plane-wave PAW DFT. rev-vdW-DF2 made the structures and vibrations, from starts that learned potentials proposed, and r²SCAN+rVV10, optB88-vdW and RPBE are single points on those structures. optB88-vdW is close kin to rev-vdW-DF2, so their agreement shows little, and RPBE has no dispersion, so it binds large fragments too weakly. A star marks what is adsorbed. Each fragment is alone in its cell on a clean face, where a film that grows is crowded and rough. Energies are electronic, with no zero-point energy unless they say so. The slab is Al32Rh32, with its lowest 32 atoms held, in a cell of 1.01 nm² by 22.5 Å, with a dipole correction. Its k-mesh is 2×2 shifted for structures and 3×3 for energies, which are extrapolated from a Gaussian smearing of 0.2 eV. Each energy had a search for lower electronic states. rev-vdW-DF2's also tested for a magnet, and the other methods have spin only where it found one. Free molecules and solids were relaxed in rev-vdW-DF2 too, in cells and meshes of their own, and each method has one cutoff for them and the slab. Atoms count as bonded within 1.22 times the sum of their covalent radii plus 0.1 Å, and hollows of different stacking aren't told apart. Wavenumbers are with the slab held still, so by the reduced mass the stretch of a bond to one of its atoms is too low, by up to about half where that atom is much the lighter.", "search": "The learned potential PET-MAD relaxed 40 starts, which were made by docking it at random sites. It then tried 16 changes to the lowest. Another learned potential relaxed 48 more starts. DFT relaxed 2 of the proposed structures.", "known_errors": ["Against 9 binding energies of H, O and small molecules on Ru, Rh and Ir, derived from measurements, the mean absolute error was 0.33 eV (29% of the mean size) in rev-vdW-DF2, 0.49 (43%) in r²SCAN+rVV10, 0.33 (29%) in optB88-vdW and 0.29 (25%) in RPBE. In rev-vdW-DF2, all of them were too strong. RPBE's error is mostly that of NH₃ and two alkanes, which it binds too weakly or not at all. In rev-vdW-DF2, 7 differences between them of over 0.2 eV (0.61 on average) were 25% off, and 100% had the right sign. So rev-vdW-DF2 missed our pass mark (0.2 eV and 25%, with differences under 50% off and 85% right in sign). Trends between faces are barely tested. No measured case had a halogen, a precursor or a large ligand, or was on Mo or a compound.", "In all 26 whole reactions that were checked against tabulated enthalpies (of metal halides, carbonyls and RuO₄), all four methods put the way from the gaseous precursor to the film too far uphill, by a mean 1.6 to 1.9 eV a molecule (47% to 57% of the mean size). Their spread doesn't show this error, and how it's shared among the steps is unknown.", "A random 75 early fragments were searched again, about three times as hard and from another seed. In rev-vdW-DF2 that found a state over 0.1 eV lower (3% of a mean formation energy) in 6 of them, by at most 0.8 eV. The larger ones among them had had about 50 to 65 starts on PET-MAD, where later ones have 112."], "first_starts_that_became_something_else_on_PET-MAD": {"Al* + F*": 1}, "adsorption_energy_eV": {"reaction": "AlF(g) → AlF*", "rev-vdW-DF2": -2.89, "r²SCAN+rVV10": -3.43, "optB88-vdW": -2.82, "RPBE": -2.6, "range": "0.83 eV, 28% of their mean size (0.61 eV without RPBE)", "signs": "agree"}, "formation_energy_eV": {"reaction": "Al(solid) + HF(g) → AlF* + 0.5 H2(g)", "rev-vdW-DF2": -2.84, "r²SCAN+rVV10": -2.97, "optB88-vdW": -2.97, "RPBE": -2.54, "range": "0.43 eV, 15% of their mean size (0.13 eV without RPBE)", "signs": "agree"}, "desorption": {"about": "Whole, by detailed balance with an ideal gas, assuming that every collision sticks with no barrier, on 15 sites a nm². It may react sooner. The adsorbate's atoms vibrate harmonically on a rigid slab, with imaginary modes and those under 50 cm⁻¹ raised to that, which understates the entropy of what is loosely bound.", "°C": [200, 300, 400], "rev-vdW-DF2_zero_point_change_on_adsorbing_eV": 0.05, "free_energy_of_adsorption_at_10_Pa_eV": {"rev-vdW-DF2": [-1.72, -1.49, -1.26], "r²SCAN+rVV10": [-2.26, -2.02, -1.79], "optB88-vdW": [-1.65, -1.41, -1.18], "RPBE": [-1.43, -1.19, -0.96]}, "log10_rate_constant_per_s": {"rev-vdW-DF2": [-14.3, -9.1, -5.4], "r²SCAN+rVV10": [-19.9, -13.8, -9.4], "optB88-vdW": [-13.4, -8.4, -4.9], "RPBE": [-11.1, -6.5, -3.2], "range": [8.8, 7.3, 6.2], "range_without_RPBE": [6.5, 5.4, 4.5]}}, "in_rev-vdW-DF2": {"bonded": "Al to 2 Al and 2 Rh", "bonds_to_the_slab_Å": {"Al1–Rh(s)": [2.43, 2.43], "Al1–Al(s)": [2.89, 2.89]}, "own_bonds_Å": {"Al1–F2": 1.66}, "bader_charge_e": 0.93, "bader_charges_e": {"Al1": 1.81, "F2": -0.88}, "work_function_eV": {"clean": 5.05, "with_it": 5.47}, "d_band_centre_of_the_bonded_atoms_when_clean_eV": -1.61, "largest_move_of_a_slab_atom_Å": 0.1, "wavenumbers_cm-1": "60 86 176 179 236 829", "structure_Å": "Al1 0.00 0.00 1.83; F2 0.00 0.00 3.48; Al(s) -1.78 1.26 -0.07; Al(s) 1.79 -1.26 -0.07; Rh(s) -0.85 -1.20 -0.11; Rh(s) 0.85 1.20 -0.11"}, "run_times": ["a search for a fragment's poses with the learned potential PET-MAD (66 atoms): 79 s on 16 vCPUs (AMD EPYC).", "relaxations with a learned potential, and not DFT (66 atoms): 8 s on one shared H100.", "rev-vdW-DF2 relaxation of a slab, 3 runs (64 to 66 atoms): 21 to 337 s each on 16 vCPUs (AMD EPYC, Intel Xeon).", "rev-vdW-DF2 single point on a slab, with a search for lower electronic states, 3 runs (64 to 66 atoms): 12 to 163 s each on 16 vCPUs (AMD EPYC).", "r²SCAN+rVV10 single point on a slab, with a search for lower electronic states, 2 runs (64 to 66 atoms): 55 to 118 s each on 16 vCPUs (AMD EPYC, Intel Xeon).", "optB88-vdW single point on a slab, with a search for lower electronic states, 2 runs (64 to 66 atoms): 19 to 49 s each on 16 vCPUs (AMD EPYC, Intel Xeon).", "RPBE single point on a slab, with a search for lower electronic states, 2 runs (64 to 66 atoms): 16 to 19 s each on 16 vCPUs (AMD EPYC).", "rev-vdW-DF2 force constants of an adsorbate by finite differences in the DFT code (66 atoms): 98 s on 16 vCPUs (AMD EPYC)."]}